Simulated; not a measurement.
{"formula": "Cm6ZrO12", "space_group": "R-3", "property": "magnetic ground state among collinear orders", "method": {"name": "r²SCAN", "program": "dft", "known_error": "On compounds of Ce, Yb and the actinides in our tests, it told rightly whether a magnet has a net moment or is an antiferromagnet in 29 of 41, and gave moments to 30 of 43 that have no magnetic order."}, "notes": ["The moments are spins alone, and a site's is that within a sphere whose radius is about 0.4 of its atom's shortest bond.", "A label such as O1 counts that element's sites, in the structure's order.", "The values with spin–orbit coupling rest on a further run, with no atom moved and the spins started along c. All the others leave it out.", "The polarisation is averaged over about 0.1 eV.", "Nearly all the compounds of Cm from which the hull is built are copies of like elements' compounds, so a missing competing phase is likelier than usual.", "A partly filled 5f shell has several states in r²SCAN, and a calculation can end in one that is up to 0.1 eV per atom above the lowest, with another gap and another ranking of the magnetic orders.", "The moments on curium are the spins alone, without the orbital moment, which opposes the spin and is usually as large or larger. The real moments on curium, and their order, may be quite different, or they may vanish.", "r²SCAN can choose the wrong magnetic order in a metal."], "caution": "Some of these results are doubtful; see the notes after them.", "values": {"magnetic_order": "ferromagnetic", "kind_of_order_is_decided_in_this_method": true, "net_moment_μB_per_formula_unit": 40.0, "magnetisation_T": 1.67, "site_moments_μB": {"Cm": 6.13, "O1": -0.1}, "spin_polarisation_at_fermi_level_percent": 100, "whole_band_gap_of_the_insulating_spin_eV": 4.3, "with_spin_orbit": {"sizes_of_spin_moments_μB": {"Cm": 5.92}, "net_spin_moment_μB_per_formula_unit": 38.94}, "without_it_on_the_same_k_points": {"sizes_of_spin_moments_μB": {"Cm": 6.13}, "net_spin_moment_μB_per_formula_unit": 40.0}, "list_of_orders": [{"order": "parallel spins", "energy_meV_per_magnetic_atom": 0}, {"order": "spins opposed in none of the Cm–Cm pairs at 3.64 Å and all at 3.70 Å", "energy_meV_per_magnetic_atom": 7.0}, {"order": "spins opposed in all of the Cm–Cm pairs at 3.64 Å and all at 3.70 Å", "energy_meV_per_magnetic_atom": 17.7}, {"order": "spins opposed in 1/3 of the Cm–Cm pairs at 3.64 Å and 1/6 at 3.70 Å", "energy_meV_per_magnetic_atom": 21}]}, "structure": {"cell": {"a": 10.056, "c": 9.571}, "sites": [["Cm", "18f", 0.0495, 0.2595, 0.6543], ["Zr", "3a", 0, 0, 0], ["O", "18f", 0.0355, 0.2224, 0.3996], ["O", "18f", 0.0392, 0.2001, 0.8918]], "relaxed_in": "r²SCAN", "starting_structure": "a guess, made by putting other elements into another crystal's structure, with its cell estimated from like compounds, by learned potentials and a fit to DFT's volumes"}, "ground_state": {"method": "r²SCAN", "program": "dft", "energy_above_hull_meV_per_atom": 0}, "notes_on_the_results": {"notes": ["By their coarse meshes of k-points, the list's energies can be several meV off.", "This is the lowest state found from ten collinear starts. The list's distances and energies, per Cm, are from rougher runs with fewer k-points, on the structure relaxed from parallel spins. With the two compared states relaxed and with the full k-points, the best other state lies 5.7 meV per Cm higher. The list leaves out further states, from +26 up.", "It is a half-metal, with its gap in the minority spin. r²SCAN puts the filled 5f levels of curium too high and the empty ones too low, which can close a gap, and then makes its magnetic order and spin polarisation unreliable. Such salts are usually insulators, so the real crystal may well have a gap.", "Spin–orbit coupling takes the ground state's density of states at the Fermi level from 0.35 to 0.47 per eV per atom."]}}